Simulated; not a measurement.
{"formula": "HgZn3Te4", "space_group": "Pmn2_1", "property": "point defect", "of": {"defect": "Al on Zn's site", "site": ["Zn", "2a", 0, 0.8273, 0.4953]}, "method": {"name": "DD-RSH-CAM supercell at one k-point, with the atoms held where r²SCAN+rVV10 left them after a search in PBEsol, and corrected for its size", "program": "VASP 6.6.1, with our DFT code for the band gap and the permittivities, and pydefect 0.10.1 for the correction", "known_error": "Seventeen donors' levels were 0.19 eV from measured ones on average, but the six deeper than 0.1 eV were 0.4 off and the worst 1.7."}, "notes": ["Charges from +1 to −1 were calculated, in a supercell of 48 atoms whose images lie 10.4 Å apart. There, at one mean-value k-point, away from Γ, VASP relaxed twelve defect structures with PBEsol, and then, with r²SCAN+rVV10, the best at each charge that the defect held. A relaxation stops, often at its first step in the second functional, once it is predicted to gain under 4 meV more in the first or 8 meV in the second, and that gain is counted. One that runs out of steps may have up to 50 meV left. The size correction (after Kumagai and Oba) uses a static permittivity of 11.6 to 12.3 by axis. Of two sites it is on the one that is lowest at a charge of +1, by 0.01 eV in PBEsol. Its other charges were started only there, and on another site its levels may differ.", "Only the nearest neighbours are listed, so longer bonds may be left out.", "The remaining notes are on the crystal's structure and ground state.", "Without spin–orbit coupling, a narrow gap in r²SCAN+rVV10 of a compound of Sb, Te, Hg or Tl can be too wide as well as too narrow.", "With spin–orbit coupling a gap in r²SCAN+rVV10 is usually too narrow, so it needn't be nearer the real one than the gap without."], "structure": {"cell": {"a": 8.719, "b": 7.549, "c": 7.193}, "sites": [["Hg", "2a", 0, 0.1658, 0], ["Zn", "2a", 0, 0.8273, 0.4953], ["Zn", "4b", 0.2496, 0.335, 0.4935], ["Te", "2a", 0, 0.1617, 0.3906], ["Te", "2a", 0, 0.8155, 0.8617], ["Te", "4b", 0.2388, 0.6594, 0.3604]], "relaxed_in": "r²SCAN+rVV10", "starting_structure": "a calculated one from the Alexandria database"}, "values": {"host_band_gap_eV": 2.04, "stable_charges": [1, -1], "transition_levels": [{"charges": "+1/-1", "above_valence_band_eV": 1.82, "below_conduction_band_eV": 0.22}]}, "ground_state": {"method": "r²SCAN+rVV10", "program": "our DFT code", "energy_above_hull_meV_per_atom": 9, "magnetic_order": "none"}, "notes_on_the_results": {"notes": ["VASP then ran DD-RSH-CAM on three of the defect's structures and on the perfect cell, with the atoms held. Those are the states that were stable in r²SCAN or might become so, and the hybrid hasn't tested any other charge. The valence-band top is the perfect cell's highest level, moved by r²SCAN's step from its k-point to the true top, and the gap of 2.0 eV is DD-RSH-CAM's by our DFT code. These values leave out spin–orbit coupling, which narrows the ground state's gap by 0.25 eV. DD-RSH-CAM's share of exact exchange falls from 100% at short range to 12% at long range, which is the inverse of the crystal's electronic permittivity, and is half way between at 0.4 Å.", "As the Fermi level rises through the gap, the defect's charge goes from +1 to −1. (+1/−1) lies 1.82 eV above the valence-band top and 0.22 eV below the conduction-band bottom. It takes more than one electron at once (negative U), and there the charge 0 lies 0.21 eV higher by a hydrogen-like estimate.", "Counting from the valence-band top, the study from r²SCAN+rVV10's energies, in HSE06's gap of 1.6 eV, has (+1/−1) at 1.44 eV. That puts (+1/−1) 0.20 eV below HSE06's conduction-band bottom.", "At a charge of +1, it has 4 Te at 2.63 to 2.66 Å, where Zn had 4 Te at 2.63 Å. At a charge of −1, it has 1 Hg at 2.63 Å and 4 Te at 2.65 to 2.77 Å, where Zn had 4 Te at 2.63 Å, and lies 0.3 Å off the site, and one Hg atom has moved 2.1 Å towards the defect's site.", "At a charge of −1 the extra electrons spread widely from each of the search's usual starting structures that settled in PBEsol, whose conduction band lies too low. So four distorted starting structures were relaxed again at a k-point where that band lies 0.34 eV higher. The lowest structure that kept those electrons localised was relaxed in r²SCAN+rVV10 at the usual k-point, and kept them there too."]}, "run_times": {"this_property": ["Our DFT code, r²SCAN DFPT permittivity and Born charges with their ground state (16 atoms, 48 k-points, 180-point k-mesh for the density and further k-points of its own for the field's response): 12 s on one H100 GPU.", "Our DFT code, RPA@r²SCAN dielectric matrix at one q-point with its ground state (16 atoms, 2 k-points, 1,975 empty bands, 150 eV screening cutoff): 93 s on 16 vCPUs (AMD EPYC).", "Our DFT code, DD-RSH-CAM single point (16 atoms, 36 k-points): 2.2 min on 32 vCPUs (Intel Xeon).", "Our DFT code, DD-RSH-CAM's screened stand-in single point with band energies (16 atoms, 36 k-points, bands at 2 k-points): 2.9 min on 32 vCPUs (Intel Xeon).", "Our DFT code, r²SCAN single point, 2 runs (16 atoms): 12 s (24 k-points) and 52 s (96 k-points) on 4 vCPUs.", "Our DFT code, r²SCAN single point with band energies (16 atoms, 24 k-points, bands at 54 k-points): 18 s on 16 vCPUs (AMD EPYC).", "Our DFT code, r²SCAN single point with band energies, 2 runs (16 atoms): 21 s (54 k-points, bands at 4 k-points) and 34 s (24 k-points, bands at 9 k-points) on 4 vCPUs.", "Our DFT code, HSE06 single point with band energies (16 atoms, 36 k-points, bands at 2 k-points): 2.8 min on 32 vCPUs (AMD EPYC).", "Our DFT code, r²SCAN DFPT Γ-point phonons, permittivity and Born charges with their ground state (16 atoms, 48 k-points, 180-point k-mesh for the density and further k-points of its own for the field's response): 13 min on 16 vCPUs (Intel Xeon).", "pydefect, finite-size charge corrections, 14 runs: 2 to 3 s each on 4 vCPUs (AMD EPYC), summing to 35 s.", "Its runs, timed or not, include those on the perfect crystal, and the semilocal search for the defect's structures."]}}